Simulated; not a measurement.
{"formula": "TiO2", "space_group": "P4_2/mnm", "property": "the electronic and static permittivities, Born charges and optical vibrations at Γ", "method": {"name": "the dielectric response, starting from the crystal as relaxed in r²SCAN0", "program": "our DFT code", "run_in": "r²SCAN0", "as_run": ["Our DFT code calculated the response to a field and the vibrations at Γ by perturbation theory in r²SCAN0, for the relaxed crystal."], "by_quantity": ["birefringence: r²SCAN0, of the electrons alone, at long wavelengths; in size", "refractive index: r²SCAN0, of the electrons alone, at long wavelengths"], "in_general": "Perturbation theory gives the electronic permittivity and, except in most magnets, the Born charges. Where it can't take the ground state's functional, another stands in. Harmonic vibrations give the ions' part. Against measurements, r²SCAN's electronic permittivity was typically 5% off (HSE06's 2%), at worst 31% high or 66% low, and the top frequency 3%. Across 120 crystals, r²SCAN's static permittivity was typically 4% off below 20, and 21% above. Our DFT code gives the electrons' response and force constants. A repeat uses VASP. Our own scripts take slopes where runs give only forces or Berry phases, impose symmetry and sum rules, find the modes, and apply Gonze and Lee's formulas."}, "notes": ["Our DFT code calculated the response to a field and the vibrations at Γ by perturbation theory in r²SCAN0, for the relaxed crystal."], "values": {"electronic_permittivity": 5.64, "static_permittivity": 194.8, "refractive_index": 2.375, "birefringence": 0.193, "lowest_optical_vibration_at_Γ_in_cm⁻¹": 99, "highest_vibration_at_Γ_without_the_longitudinal_shift_in_cm⁻¹": 853, "highest_vibration_at_Γ_with_the_longitudinal_shift_in_cm⁻¹": 853}, "structure": {"cell": {"a": 4.557, "c": 2.94}, "sites": [["Ti", "2a", 0, 0, 0], ["O", "4f", 0.3049, 0.3049, 0]], "relaxed_in": "r²SCAN0", "starting_structure": "a measured one from the Crystallography Open Database"}, "notes_on_the_results": {"notes": ["Electronic permittivity ε∞, with the ions held: 5.33 in the plane of a and b and 6.26 along c, with a mean of 5.64. Well below the gap and above the vibrations, the mean gives a refractive index of 2.375, and the birefringence is 0.193, with the higher index for a field along c.", "Born charges in e, as means over directions: Ti +6.29 (principal values +5.04, +6.74 and +7.10), O −3.15 (principal values −4.56, −3.55 and −1.33).", "Static permittivity, with the ions free and the cell held: 179 in the plane of a and b and 226 along c, with a mean of 195. Of the 189 that the ions add to the mean, 114 comes from the vibration at 129 cm⁻¹ (kinetic energy 56% O and 44% Ti) and 73.3 from that at 139 cm⁻¹ (60% O and 40% Ti). The polar vibrations' mean frequency, weighted by what each adds and taken over inverse squares, is 133 cm⁻¹.", "Optical vibrations at Γ, without the longitudinal shift, in cm⁻¹: 99, 129* (×2), 139*, 156, 392* (×2), 415, 458, 477 (×2), 523* (×2), 626, 853. Those marked * are infrared-active. The lowest one's kinetic energy is 100% Ti, and the highest one's 100% O. With the field that a long polar wave brings, the polar vibrations reach 852 cm⁻¹ at most, so the highest frequency is still the 853 of one that isn't polar."]}, "run_times": {"this_calculation": ["Our DFT code, r²SCAN0 DFPT Γ-point phonons with their ground state (6 atoms, 250 k-points): 2.3 min on 16 vCPUs (Intel Xeon).", "Our DFT code, r²SCAN0 single point (6 atoms, 72 k-points): 14 s on 16 vCPUs (Intel Xeon).", "Our DFT code, r²SCAN0 DFPT permittivity and Born charges with their ground state, 2 runs (6 atoms): 57 s (72 k-points) and 3.0 min (360 k-points) on 16 vCPUs (Intel Xeon).", "Together these used 1.7 vCPU-hours."]}}